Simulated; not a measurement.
{"formula": "Na3PaS4", "space_group": "Cmmm", "property": "elastic stiffness", "method": {"name": "r²SCAN, from the stresses under strains of about 1% with the atoms relaxed, at 0 K", "program": "dft", "known_error": "In our tests of r²SCAN on semiconductors and insulators without moments, the bulk modulus was typically 6% from the measured one (167 crystals), and the shear modulus 4%, mostly too high (57), but no tested crystal had Pa."}, "notes": ["The constants are the independent ones, in Voigt's notation, with x along a and y in the plane of a and b.", "The first three moduli are a polycrystal's, as Hill's means of Reuss's and Voigt's bounds, and they give the sound speeds and the Debye temperature. The hydrostatic bulk modulus is a single crystal's, in the limit of zero pressure. The minimum conductivity is Cahill's estimate of what vibrations alone would carry in the same solid fully disordered, at high temperature, and isn't the crystal's.", "An elastically stable crystal can still have unstable vibrations.", "The values leave out spin–orbit coupling.", "The remaining notes are on the crystal's structure and ground state.", "Few compounds of Pa have been made, so a missing competing phase is likelier than usual.", "The gap in r²SCAN is typically 20 to 30% too narrow, by our tests.", "With spin–orbit coupling a gap in r²SCAN is usually too narrow, so it needn't be nearer the real one than the gap without."], "caution": "The crystal's structure or ground state is in some doubt; see the notes after the results.", "values": {"bulk_modulus_GPa": 38.2, "shear_modulus_GPa": 23.0, "young_modulus_GPa": 57.5, "poisson_ratio": 0.25, "elastically_stable": true, "elastic_constants_GPa": {"C11": 55.1, "C12": 22.1, "C13": 24.3, "C22": 70.7, "C23": 17.9, "C33": 95.7, "C44": 21.6, "C55": 23.0, "C66": 20.5}, "density_g_per_cm3": 3.88, "hydrostatic_bulk_modulus_GPa": 37.5, "bulk_modulus_bounds_GPa": [37.5, 38.9], "shear_modulus_bounds_GPa": [22.5, 23.5], "universal_anisotropy_index": 0.26, "bulk_over_shear_modulus": 1.66, "young_moduli_along_x_y_z_GPa": [44.4, 61.1, 83.9], "linear_compressibilities_along_x_y_z_per_TPa": [12.0, 8.93, 5.72], "longitudinal_sound_speed_km_per_s": 4.21, "transverse_sound_speed_km_per_s": 2.43, "mean_sound_speed_km_per_s": 2.7, "debye_temperature_K": 283, "minimum_lattice_thermal_conductivity_W_per_m_K": 0.63}, "structure": {"cell": {"a": 8.052, "b": 11.171, "c": 4.074}, "sites": [["Na", "2a", 0, 0, 0], ["Na", "4f", 0.25, 0.25, 0.5], ["Pa", "2b", 0.5, 0, 0], ["S", "4h", 0.2743, 0, 0.5], ["S", "4i", 0, 0.2714, 0]], "relaxed_in": "r²SCAN", "starting_structure": "a calculated one from the Open Quantum Materials Database"}, "ground_state": {"method": "r²SCAN", "program": "dft", "energy_above_hull_meV_per_atom": 29, "magnetic_order": "none"}, "notes_on_the_results": {"notes": ["The remaining notes are on the crystal's structure and ground state.", "The crystal lies 29 meV per atom above another structure of this formula, one built by analogy with a form of Li₃PaS₄, in space group P2/c."]}, "run_times": {"this_property": ["r²SCAN relaxation in a fixed cell for the elastic constants, 6 runs (8 atoms, 120 k-points, 4 steps): 7 to 10 s each on 16 vCPUs (Intel Xeon), summing to 55 s.", "r²SCAN relaxation in a fixed cell for the elastic constants (8 atoms, 120 k-points, 2 steps): 13 s on 4 vCPUs (Intel Xeon).", "Together these used 16 vCPU-minutes."]}}